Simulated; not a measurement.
{"fragment": "SiCl2N(CH3)2", "formula": "SiC2H6NCl2", "face": "HfSi(210)", "about": "Part of a network of reactions for the thermal atomic layer deposition of HfSi on itself. The slab was cut from the crystal at rev-vdW-DF2's lattice (a = 6.878, b = 3.778, c = 5.234 Å), and is 6.0 Å thick, with its lowest 42% of atoms held and Si outermost. In rev-vdW-DF2 it had the lowest surface energy of 39 endings of 9 low-index faces that aren't polar, each in its smallest cell, at chemical potentials midway between those of the film's equilibria with its two neighbouring solids. In rev-vdW-DF2's tests of this slab with Cl, CO and an adatom, a finer k-mesh than the energies' moved an energy of adsorption by up to 0.004 eV (0.2%), a wider cell (where the site was the same) by 0.009 eV (0.5%), and more held layers by 0.07 eV (4.1%), where the percentages are of those energies' mean size.", "method": "Plane-wave PAW DFT. rev-vdW-DF2 made the structures and vibrations, from starts that learned potentials proposed, and r²SCAN+rVV10, optB88-vdW and RPBE are single points on those structures. optB88-vdW is close kin to rev-vdW-DF2, so their agreement shows little, and RPBE has no dispersion, so it binds large fragments too weakly. A star marks what is adsorbed. Each fragment is alone in its cell on a clean face, where a film that grows is crowded and rough. Energies are electronic, with no zero-point energy unless they say so. The slab is Hf24Si24, with its lowest 20 atoms held, in a cell of 1.07 nm² by 25 Å, with a dipole correction. Its k-mesh is 2×2 shifted for structures and 3×3 for energies, which are extrapolated from a Gaussian smearing of 0.2 eV. Each energy had a search for lower electronic states. rev-vdW-DF2's also tested for a magnet, and the other methods have spin only where it found one. Free molecules and solids were relaxed in rev-vdW-DF2 too, in cells and meshes of their own, and each method has one cutoff for them and the slab. Atoms count as bonded within 1.22 times the sum of their covalent radii plus 0.1 Å, and hollows of different stacking aren't told apart. Wavenumbers are with the slab held still, so by the reduced mass the stretch of a bond to one of its atoms is too low, by up to about half where that atom is much the lighter.", "search": "The learned potential PET-MAD relaxed 112 starts, which were made by docking it at random sites. It then tried 96 changes to the lowest. Another learned potential relaxed 144 more starts. DFT relaxed 3 of the proposed structures.", "known_errors": ["Against 9 binding energies of H, O and small molecules on Ru, Rh and Ir, derived from measurements, the mean absolute error was 0.33 eV (29% of the mean size) in rev-vdW-DF2, 0.49 (43%) in r²SCAN+rVV10, 0.33 (29%) in optB88-vdW and 0.29 (25%) in RPBE. In rev-vdW-DF2, all of them were too strong. RPBE's error is mostly that of NH₃ and two alkanes, which it binds too weakly or not at all. In rev-vdW-DF2, 7 differences between them of over 0.2 eV (0.61 on average) were 25% off, and 100% had the right sign. So rev-vdW-DF2 missed our pass mark (0.2 eV and 25%, with differences under 50% off and 85% right in sign). Trends between faces are barely tested. No measured case had a halogen, a precursor or a large ligand, or was on Mo or a compound.", "A random 75 early fragments were searched again, about three times as hard and from another seed. In rev-vdW-DF2 that found a state over 0.1 eV lower (3% of a mean formation energy) in 6 of them, by at most 0.8 eV. The larger ones among them had had about 50 to 65 starts on PET-MAD, where later ones have 112."], "first_starts_that_became_something_else_on_PET-MAD": {"SiClN(CH3)2* + Cl*": 52, "SiN(CH3)2* + 2 Cl*": 5}, "formation_energy_eV": {"reaction": "2 CH4(g) + NH3(g) + SiH4(g) + 2 HCl(g) → SiCl2N(CH3)2* + 5.5 H2(g)", "rev-vdW-DF2": -2.25, "r²SCAN+rVV10": -2.05, "optB88-vdW": -2.39, "RPBE": -0.09, "range": "2.30 eV, 136% of their mean size (0.34 eV without RPBE)", "signs": "agree"}, "in_rev-vdW-DF2": {"bonded": "N to 1 Hf; Si to 2 Hf; Cl to 1 Hf", "bonds_to_the_slab_Å": {"N5–Hf(s)": [2.39], "Si10–Hf(s)": [2.63, 3.16], "Cl11–Hf(s)": [2.66]}, "own_bonds_Å": {"C1–N5": 1.49, "N5–C6": 1.49, "N5–Si10": 1.88, "Si10–Cl11": 2.4, "Si10–Cl12": 2.12}, "bader_charge_e": -0.79, "bader_charges_e": {"C1": 0.27, "N5": -1.4, "C6": 0.28, "Si10": 1.38, "Cl11": -0.69, "Cl12": -0.74}, "work_function_eV": {"clean": 4.4, "with_it": 4.42}, "d_band_centre_of_the_bonded_atoms_when_clean_eV": 1.4, "largest_move_of_a_slab_atom_Å": 0.23, "wavenumbers_cm-1": "53 66 80 89 130 149 162 177 191 202 232 255 301 321 379 437 490 528 875 995 1073 1083 1136 1198 1385 1412 1423 1429 1443 1447 2912 2916 2979 2982 3026 3035", "structure_Å": "C1 0.00 0.00 2.88; H2 0.77 0.71 2.57; H3 0.16 -0.27 3.93; H4 -0.99 0.48 2.78; N5 0.02 -1.22 2.02; C6 -0.94 -2.18 2.62; H7 -0.61 -2.47 3.63; H8 -1.93 -1.71 2.68; H9 -1.02 -3.09 2.00; Si10 1.74 -1.88 1.63; Cl11 1.57 -4.19 2.25; Cl12 2.84 -1.30 3.35; Hf(s) -0.41 -0.48 -0.21; Hf(s) 2.56 -1.79 -0.86; Hf(s) 1.92 -5.03 -0.25"}, "doubts": ["Some of these results are doubtful; see the notes after them."], "notes_on_the_results": {"doubts": ["In DFT 2 of its 3 starts didn't stay whole, and the lowest of those became SiClN(CH3)2* + Cl*, so this minimum may be a high and short-lived one, whose energy is no guide to how strongly the face binds it."]}, "run_times": ["a search for a fragment's poses with the learned potential PET-MAD (60 atoms): 553 s on 16 vCPUs (AMD EPYC).", "relaxations with a learned potential, and not DFT (60 atoms): 33 s on one shared H100.", "rev-vdW-DF2 relaxation of a slab, 4 runs (48 to 60 atoms): 69 to 320 s each on 16 vCPUs (AMD EPYC, Intel Xeon).", "rev-vdW-DF2 single point on a slab, with a search for lower electronic states, 3 runs (48 to 60 atoms): 46 to 256 s each on 16 vCPUs (AMD EPYC).", "r²SCAN+rVV10 single point on a slab, with a search for lower electronic states, 2 runs (48 to 60 atoms): 94 to 139 s each on 16 vCPUs (AMD EPYC).", "optB88-vdW single point on a slab, with a search for lower electronic states, 2 runs (48 to 60 atoms): 55 to 75 s each on 16 vCPUs (Intel Xeon).", "RPBE single point on a slab, with a search for lower electronic states, 2 runs (48 to 60 atoms): 33 to 35 s each on 16 vCPUs (AMD EPYC).", "rev-vdW-DF2 force constants of an adsorbate by finite differences in the DFT code, 2 runs (60 atoms): 605 to 943 s each on 16 vCPUs (AMD EPYC, Intel Xeon)."]}